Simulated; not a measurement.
{"formula": "AgMn3(H2AsO4)(AsO4)2", "space_group": "C2/c", "property": "magnetic ground state among collinear orders", "method": {"name": "r²SCAN+U (U = 1.7 eV on Mn)", "program": "dft", "known_error": "On oxides and halides with a U in our tests, it told rightly whether a magnet has a net moment or is an antiferromagnet in 158 of 184, missed measured ordered moments by 0.3 μB on average, and gave an order to 10 of 11 that really have none. Its competing phases and elements may have used any of our builds. Put on one zero, their energies agreed within 0.13 meV per atom in nine of ten, but about one magnetic run in fifty ended in another state."}, "notes": ["The moments are spins alone, and a site's is that within a sphere whose radius is about 0.4 of its atom's shortest bond.", "A label such as Mn1 counts that element's sites, in the structure's order.", "In our tests on oxides of divalent Mn or Ni, the gap in r²SCAN with a U was mostly too narrow, by up to 1.8 eV."], "caution": "Some of these results are doubtful; see the notes after them.", "structure": {"cell": {"a": 12.411, "b": 12.693, "c": 6.916, "beta": 113.56}, "sites": [["Ag", "4e", 0, 0.0039, 0.25], ["Mn", "4e", 0, 0.712, 0.25], ["Mn", "8f", 0.1999, 0.1584, 0.6114], ["H", "8f", 0.1133, 0.4834, 0.2973], ["As", "4e", 0, 0.3183, 0.25], ["As", "8f", 0.2209, 0.1174, 0.1144], ["O", "8f", 0.0341, 0.247, 0.4697], ["O", "8f", 0.1145, 0.4002, 0.2692], ["O", "8f", 0.1357, 0.4093, 0.835], ["O", "8f", 0.1496, 0.0013, 0.0999], ["O", "8f", 0.1523, 0.1776, 0.8778], ["O", "8f", 0.2113, 0.1902, 0.311]], "relaxed_in": "r²SCAN+U (U = 1.7 eV on Mn)", "starting_structure": "a measured one from the Crystallography Open Database"}, "values": {"magnetic_order": "antiferromagnetic", "kind_of_order_is_decided_in_this_method": false, "net_moment_μB_per_formula_unit": 0.0, "site_moments_μB": {"Mn1": [4.29, -4.29], "Mn2": [4.21, -4.21], "O1": [0.04, -0.04, 0.0], "O5": [0.04, -0.04, 0.0]}, "list_of_orders": [{"order": "spins opposed in all of the Mn2–Mn2 pairs at 3.29 Å, all of the Mn1–Mn2 pairs at 3.42 Å, none of the Mn2–Mn2 pairs at 5.30 Å and all of the Mn1–Mn1 pairs at 5.85 Å", "energy_meV_per_magnetic_atom": -3.3}, {"order": "spins opposed in none of the Mn2–Mn2 pairs at 3.29 Å, half of the Mn1–Mn2 pairs at 3.42 Å, all of the Mn2–Mn2 pairs at 5.30 Å and all of the Mn1–Mn1 pairs at 5.85 Å", "energy_meV_per_magnetic_atom": -3.1}, {"order": "the ground state's order (spins opposed in all of the Mn2–Mn2 pairs at 3.29 Å, half of the Mn1–Mn2 pairs at 3.42 Å, none of the Mn2–Mn2 pairs at 5.30 Å and all of the Mn1–Mn1 pairs at 5.85 Å)", "energy_meV_per_magnetic_atom": -3.1}, {"order": "parallel spins", "energy_meV_per_magnetic_atom": 0}]}, "ground_state": {"method": "r²SCAN+U", "program": "dft", "energy_above_hull_meV_per_atom": 0}, "notes_on_the_results": {"notes": ["By their coarse meshes of k-points, the list's energies can be several meV off.", "The magnetic order is undecided, since the lowest states are too close to rank with confidence. One of them has a net moment of 5.0 μB per formula unit, and the values are for another. Spins are opposed in all of the Mn2–Mn2 pairs at 3.29 Å and in half of the Mn1–Mn2 pairs at 3.42 Å.", "No state is clearly lower than this one, of those found from 18 collinear starts. The list's distances and energies, per Mn, are from rougher runs with fewer k-points, on the structure relaxed from parallel spins. With the full k-points, and relaxed only where that promised a gain, this state lies 3.1 meV per Mn below parallel spins. Relaxing this order promised next to no gain, so its structure is the one to which the parallel start relaxed. The gap depends on the order: in r²SCAN+U and on the same k-points, another state, with a net moment of 5.0 μB per formula unit, has a gap that is 0.14 eV narrower. The list leaves out further states, from −2.7 up."]}}